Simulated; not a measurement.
{"formula": "Yb2MgOsO6", "space_group": "R-3", "property": "Bader charges", "method": {"name": "r²SCAN, with Bader's analysis of the density", "program": "our DFT code", "known_error": "In our tests on over 100 crystals, our DFT code's and VASP's mean charges of an element differed by 0.01 e in the median, and by about 0.3 e at most, in perchlorates, where our DFT code's match a calculation with all the electrons."}, "notes": ["Sites are numbered by element in the order of the structure's list, and are given only where an element's atoms differ by 0.05 e or more.", "A Bader charge is not an oxidation state: in a salt it's usually smaller, and in an alloy it also counts how the atoms share the space.", "Our own script averages the atoms' charges, and gives any maximum of the density on a bond between two like atoms of a non-metal or metalloid to those atoms.", "The values leave out spin–orbit coupling.", "The remaining notes are on the crystal's structure and ground state.", "r²SCAN binds trivalent Yb too weakly, by about 0.6 eV for each Yb atom beyond its usual error, and divalent YbCl₂ by 0.4, in our tests against measurement. It also puts Yb's filled 4f levels too high, which narrows the gap of a compound of divalent Yb or closes it.", "Beside the open 4f shell of trivalent Ce, Eu or Yb, the gap in r²SCAN usually opens at the 4f levels, and was 4 to 8 times too narrow in our tests on five oxides.", "The magnetic orders were compared without spin–orbit coupling, which is strong on Os, and can change which is lowest.", "r²SCAN can choose the wrong magnetic order, or give one to a crystal that really has none."], "caution": "Some of these results are doubtful; see the notes after them.", "structure": {"cell": {"a": 5.533, "c": 13.143}, "sites": [["Yb", "6c", 0, 0, 0.2676], ["Mg", "3a", 0, 0, 0], ["Os", "3b", 0, 0, 0.5], ["O", "18f", 0.0166, 0.4111, 0.2526]], "relaxed_in": "r²SCAN", "starting_structure": "a calculated one from the Alexandria database"}, "values": {"mean_charges_e": null}, "ground_state": {"method": "r²SCAN", "program": "our DFT code", "energy_above_hull_meV_per_atom": 50, "magnetic_order": "antiferromagnetic"}, "notes_on_the_results": {"notes": ["A run for this analysis departs from the ground state's: a moment differs by 1.13 μB. So one of the two isn't converged, or they are in different states. For that reason its figures, which follow, don't count as the crystal's values.", "Bader charges, in e, as each element's mean: Yb +1.95, Mg +1.76, Os +2.25 and O −1.32.", "Where an element's atoms differ, their charges by site are: Os +2.22 to +2.27.", "The atoms' regions have mean volumes, in Å³, of: Yb 13.2, Mg 4.4, Os 10.5 and O 12.4."]}, "run_times": {"this_property": ["Our DFT code, r²SCAN single point with Bader charges, with its SCF unconverged (20 atoms, 392 k-points, spin-polarised): 10 min on 16 vCPUs (Intel Xeon).", "Our DFT code, r²SCAN single point with Bader charges (20 atoms, 392 k-points, spin-polarised): 25 min on 32 vCPUs (Intel Xeon).", "Together these used 16 vCPU-hours."]}}